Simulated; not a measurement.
{"property": "core-level binding energies and their shifts (XPS)", "surface": "α-cristobalite SiO₂(101) with 4.9 single silanols per nm²", "species": "ZnCl2 (zinc dichloride), adsorbed whole. Its Zn is bonded to 2 O of the surface. It accepts 2 hydrogen bonds.", "structure_from": "r²SCAN+rVV10 in our DFT code relaxed it, after a search with a learned potential. It's the lowest structure found in which the adsorbate stays whole, and its reactions, which may lead lower, weren't searched for. In that functional it lies at -1.39 eV from the clean slab and the free adsorbate.", "series": ["Core levels after adsorption of compounds of Zn on α-cristobalite SiO₂(101) with 4.9 single silanols per nm², changing the ligands", "Core levels after adsorption of ZnCl2 on hydroxylated crystalline oxides, changing the oxide", "Core levels after adsorption of ZnCl2 on the metals, nitrides and oxides that meet in selective deposition, changing the surface"], "slab": "The slab was cut from the bulk crystal, with two sheets of tetrahedra. Its lowest layers are held at the bulk's places, and their cut bonds are capped with H. Its top was annealed with the learned potential PET-MAD-S 1.6, and r²SCAN+rVV10 then chose among several forms. Here its cell has 64 O, 32 Si, 16 H, Zn and 2 Cl in all, on 1.63 nm², which makes 0.61 of the added species per nm².", "definition": "A binding energy is the energy that takes one electron out of that atom's core shell, with the other electrons relaxed and the nuclei held, as in the main line of an X-ray photoelectron spectrum (XPS). It counts from the clean face's vacuum level, with the substrate's own lines held where they are on the clean face, as spectra are aligned in practice. A measured spectrum counts from the sample's Fermi level, and so lies several eV lower, so it's the distances between the lines here, the substrate's included, that compare with one. A shift is this line less the other, so that a positive one is a higher binding energy. Its initial-state part is the change in the depth of the shell's Kohn–Sham level without a hole, and its final-state part is the rest, which is negative where the hole is better screened. Satellites, multiplets and vibrations are left out.", "method": "Plane-wave PAW DFT in VASP 6.6.1, in r²SCAN, HSE06 and PBEsol, all on that one structure, with a cutoff of 450 eV, real-space projectors, Gaussian smearing of 0.05 eV, the Γ point, and the Coulomb kernel cut off across the vacuum. The PAW files are O, Si_GW, H, Zn and Cl_GW. Each energy is the difference of two self-consistent total energies, with and without the hole (ΔSCF). The hole is spherical and has no spin, and the rest of the core is frozen. The runs have no spin. The electron leaves the slab. Our own classical correction turns the thin slab, with a hole in every cell, into a thick solid with one hole. It treats the hole as a charge in a layered dielectric (after Komsa and Pasquarello, Phys. Rev. Lett. 110, 095505, 2013), whose permittivity is the slab's own answer to a field in r²SCAN. With a hole the bands' fillings are held, with few or no empty bands, so VASP's warnings of too few bands and of their order are expected. The energy is minimised until a step gains under 3 meV, or for at most 16 steps (twice, if those still gain over 30), in PBEsol from the ground state's orbitals, and then in each other functional from the last one's. That aims at the state which grows out of the ground state, though where the hole pulls an empty level down, electrons can drift into it. Charges are Bader's, from critic2, and count the hole's own. They're only a rough guide to a shift, since a hole makes its atom's basin swell, and the border between two atoms of one element moves easily. So a species' gain of Bader electrons overstates what the hole draws from the slab, most of all where its atom is bonded to the surface. A bond here is a distance within about 0.4 Å of the sum of two covalent radii.", "scale": "The calculation gives only differences, so each functional is made to match one measured line of each element, which no shift depends on: Zn 2p3/2 at 1021.8 eV from the Fermi level in zinc (as given by the X-Ray Data Booklet), with HSE06 made to match r²SCAN on ZnMe2 gas instead; Cl 2p3/2 at 207.39 eV in HCl gas (as given by Beach, 1985); O 1s at 539.9 eV in H2O gas (as given by Ozaki et al., 2016); Si 2p3/2 at 107.1 eV in SiH4 gas (our estimate from the 107.3 eV that Ozaki et al., 2016 give for Si 2p, which we take for the doublet's centre). ", "known_errors": "Our lab check was on OH, water and small molecules on oxides, half of them on TiO₂. r²SCAN missed 14 measured shifts between two lines of one element in one sample by 0.30 eV on average, or 11% of their mean size (HSE06 by 0.31 eV and PBEsol by 0.29 eV), and by 1.1 at most, and had the right sign in 14 of the 14 of 0.2 eV or more. It missed 4 distances between lines of unlike elements by 0.34 eV on average, or 0.16% (HSE06 by 0.26 eV and PBEsol by 0.53 eV), and by 0.5 at most. That met our own marks. It had no case like this one, with such a species on this sort of substrate, so these values' errors may be larger. The scale of Zn is set in a metallic crystal, and carries over to other materials less well. On such scales r²SCAN's binding energies of gases were off from measurements by -0.1 to +0.1 eV for Sn, -1.2 to -0.3 eV for Ti, -1.1 to -0.3 eV for Cr, +0.3 to +0.4 eV for Fe and +0.2 to +0.9 eV for Co (at most 0.3%), and no other element was tested. A distance between such a line and another element's has that error too, and shifts between like compounds should be surer. On the molecules by which we chose the PAW files, r²SCAN's shifts differed on average from those of all-electron PySCF, whose whole core relaxes, by 0.14 eV for Zn (6%; 3 molecules; 0.29 eV in the final-state part alone), 0.09 eV for Cl (3%; 7 molecules; 0.03 eV in the final-state part alone), 0.03 eV for O (2%; 8 molecules; 0.05 eV in the final-state part alone) and 0.18 eV for Si (7%; 6 molecules; 0.11 eV in the final-state part alone). In tests on a few insulators and semiconductors, a line moved by 0.03 eV on average and 0.16 at most with the holes twice as far apart, at the same coverage (21 holes, in PBEsol); by 0.03 eV on average and 0.10 at most with a thicker slab (9 holes, in PBEsol); by 0.01 eV on average and 0.08 at most with a finer k-mesh (15 holes, in PBEsol); by 0.03 eV on average and 0.13 at most with a cutoff of 600 eV and exact projectors (9 holes, in r²SCAN). Between our thin slabs of one compound, the distance of the substrate's own lines from each other varies by up to about 0.4 eV (0.7 in SrTiO₃). No shift of a surface species from a free molecule was checked against measurements, and such a one also has the error of the face's vacuum level. The lines are for this coverage, and include the field of the species in the other cells. In three PBEsol tests outside metals, a quarter of the coverage moved a line by 0.14 to 0.37 eV, or 14 to 27% of the species' change to the vacuum level. A line also depends on its structure: bonds 0.02 Å shorter moved one molecule's Hf 4f by 0.22 eV.", "substrate": {"about": "Its own lines are of a hole on one atom near the clean slab's middle, which is only 4 Å under its outermost atoms, moved by their initial-state shifts to the mean of that element's atoms there.", "binding_energy_eV": {"Si 2p3/2": {"r²SCAN": 108.64, "HSE06": 108.69, "PBEsol": 108.4}, "O 1s": {"r²SCAN": 537.97, "HSE06": 537.95, "PBEsol": 537.94}}, "electronic_permittivity_in_the_slab's_middle_in_r²SCAN": 2.2, "change_of_the_vacuum_level_from_the_clean_face's_in_r²SCAN_eV": 0.59}, "lines": [{"line": "Zn 2p3/2", "atom": "Zn1", "which_is": "Zn in ZnCl2, bonded to 2 Cl, and to 2 O of the surface", "atoms_like_it_with_itself": 1, "bond_lengths_ang": {"Cl": [2.16, 2.16], "surface O": [2.12, 2.15]}, "height_over_the_clean_face's_outermost_heavy_atom_ang": 1.1, "binding_energy_eV": {"r²SCAN": 1028.31, "HSE06": 1028.41, "PBEsol": 1028.19}, "shifts": [{"from": "free ZnCl2's Zn bonded to 2 Cl", "eV": {"r²SCAN": -2.43, "HSE06": -2.41, "PBEsol": -2.45}, "initial-state_part_in_r²SCAN_eV": -1.78, "final-state_part_in_r²SCAN_eV": -0.65}], "in_r²SCAN": {"bader_charge_without_and_with_the_hole_e": [1.23, 1.81], "species'_gain_of_bader_electrons_with_the_hole": 0.16, "correction_for_the_hole's_images_already_included_eV": 2.18}}, {"line": "Cl 2p3/2", "atom": "Cl2", "which_is": "Cl in ZnCl2, bonded to Zn", "atoms_like_it_with_itself": 2, "bond_lengths_ang": {"Zn": [2.16]}, "hydrogen_bonds": ["accepted from O, 2.14 Å from the H"], "height_over_the_clean_face's_outermost_heavy_atom_ang": 1.7, "binding_energy_eV": {"r²SCAN": 204.33, "HSE06": 204.3, "PBEsol": 204.4}, "shifts": [{"from": "free ZnCl2's Cl bonded to Zn", "eV": {"r²SCAN": -1.74, "HSE06": -1.74, "PBEsol": -1.75}, "initial-state_part_in_r²SCAN_eV": -0.93, "final-state_part_in_r²SCAN_eV": -0.81}], "in_r²SCAN": {"bader_charge_without_and_with_the_hole_e": [-0.62, 0.1], "species'_gain_of_bader_electrons_with_the_hole": 0.14, "correction_for_the_hole's_images_already_included_eV": 2.21}}, {"line": "O 1s", "atom": "O3", "which_is": "surface O bonded to H and Si, and to Zn of the species", "atoms_like_it_with_itself": 2, "bond_lengths_ang": {"H": [0.97], "Si": [1.66], "species Zn": [2.12]}, "hydrogen_bonds": ["donated to O, 2.24 Å from the H"], "height_over_the_clean_face's_outermost_heavy_atom_ang": 0.0, "binding_energy_eV": {"r²SCAN": 539.22, "HSE06": 539.22, "PBEsol": 539.13}, "shifts": [{"from": "the substrate's own line", "eV": {"r²SCAN": 1.25, "HSE06": 1.27, "PBEsol": 1.18}, "initial-state_part_in_r²SCAN_eV": 1.05, "final-state_part_in_r²SCAN_eV": 0.2}], "in_r²SCAN": {"bader_charge_without_and_with_the_hole_e": [-1.45, -0.89], "range_of_the_like_atoms'_initial-state_shifts_from_this_one_eV": [0.0, 0.13], "correction_for_the_hole's_images_already_included_eV": 2.05}}], "agreement_of_the_functionals": {"shifts_whose_sign_they_agree_on": 3, "shifts_whose_sign_they_disagree_on": 0, "their_mean_span": "0.04 eV, or 2% of the shifts' mean size"}, "clean_face's_top_atoms'_binding_energies_in_r²SCAN_eV": ["O bonded to H and Si, 0.3 Å deep: 538.52", "O bonded to 2 Si, 1.3 Å deep: 538.13", "O bonded to 2 Si, 1.9 Å deep: 538.04", "O bonded to 2 Si, 2.9 Å deep: 537.98"], "structure": {"about": "In Å, with z along the outward normal. The atoms with lines are numbered, and the rest of the species and the slab's nearest atoms follow.", "cell_ang": [[12.857, 0.0, 0.0], [-2.052, 12.692, 0.0], [0.0, 0.0, 21.0]], "atoms": ["Zn1 0.00 0.00 0.00", "Cl2 0.06 -2.07 0.61", "O3 1.78 0.18 -1.13", "Cl -0.28 1.97 0.86", "H 2.21 -0.69 -1.10", "Si 2.04 1.01 -2.55", "H -1.43 3.17 -0.45", "H 1.43 -2.90 -0.81", "O -1.61 0.08 -1.43", "H -2.07 0.91 -1.25", "O 2.24 -0.11 -3.69", "O 0.68 1.84 -2.83", "O 3.29 2.02 -2.44", "O 2.11 -2.89 -1.52", "O -2.10 3.53 -1.07", "O 4.40 -1.28 -2.83", "Si -1.83 -0.59 -2.93", "Si 3.28 -1.31 -3.99"]}, "run_times": ["the ground state of a slab in VASP, in PBEsol and then r²SCAN and then HSE06, with its answer to a field (115 atoms): 1,144 s on 16 vCPUs (AMD EPYC).", "a core hole of a slab in VASP, in PBEsol and then r²SCAN and then HSE06, 3 runs (115 atoms): 473 to 940 s each on 16 vCPUs (AMD EPYC, Intel Xeon)."]}